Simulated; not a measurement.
{"formula": "LiBa2AlS4", "space_group": "P2_1/m", "property": "Seebeck coefficient against doping and temperature", "of": {"carriers": "holes"}, "method": {"name": "Boltzmann equation at a constant relaxation time, on r²SCAN's bands with spin–orbit coupling and without rVV10", "program": "The DFT code and BoltzTraP2 26.3.1", "known_error": "In our only tests with gaps over 1 eV in r²SCAN, on three oxides and TiCoSb, whose gaps reach 2.2 eV, it fell short of all 14 measured coefficients, typically by a third."}, "notes": ["BoltzTraP2 interpolated the bands from 403 k-points that symmetry leaves distinct, and misses further points near the edges by about 1 meV.", "Each mass is that of one parabolic band with as many holes and the same conductivity or Seebeck coefficient.", "While one sign of carrier conducts, the coefficient depends on how the relaxation time changes with energy, and not on its length. The second set of values has scattering in proportion to the density of states, which in doped crystals missed measurements by more, nearly always falling short, and sometimes had the wrong sign.", "The highest power factor is sought among the dopings of 10¹⁷ to 10²¹ per cm³ that give the coefficient the carriers' own sign, and leave the Fermi level within 0.5 eV of the gap.", "Doping only moves the Fermi level in the static crystal's bands, which is crude at 10²¹ per cm³. Phonon drag and polarons are left out, and whether the crystal can be so doped or so heated isn't calculated.", "The remaining notes are on the crystal's structure and ground state.", "The gap in r²SCAN+rVV10 is typically 20 to 30% too narrow, by our tests."], "caution": "Some of these results are doubtful; see the notes after them.", "values": {"net_doping_per_cm3": [1e+18, 1e+19, 1e+20, 1e+21], "seebeck_coefficient_microvolt_per_K": {"300 K": [570, 373, 188, 46], "600 K": [658, 460, 266, 94], "900 K": [712, 513, 317, 136]}, "seebeck_coefficient_with_scattering_by_density_of_states_microvolt_per_K": {"300 K": [504, 308, 134, 18], "600 K": [602, 404, 212, 43], "900 K": [654, 455, 259, 74]}, "seebeck_coefficient_by_axis_microvolt_per_K": {"best conducting": {"300 K": [574, 377, 191, 47], "600 K": [661, 463, 268, 93], "900 K": [710, 512, 315, 130]}, "second": {"300 K": [546, 349, 162, 6], "600 K": [625, 427, 232, 73], "900 K": [698, 500, 305, 155]}, "third": {"300 K": [553, 356, 168, 82], "600 K": [668, 471, 281, 155], "900 K": [772, 574, 382, 224]}}, "conductivity_over_relaxation_time_1e18_per_ohm_m_s": {"300 K": [0.029, 0.29, 2.8, 20], "600 K": [0.024, 0.24, 2.3, 18], "900 K": [0.019, 0.19, 1.8, 14]}, "conductivity_over_relaxation_time_by_axis_1e18_per_ohm_m_s": {"best conducting": {"300 K": [0.075, 0.75, 7.2, 56], "600 K": [0.063, 0.63, 6.1, 48], "900 K": [0.05, 0.49, 4.8, 39]}, "second": {"300 K": [0.0087, 0.086, 0.77, 3.2], "600 K": [0.0056, 0.055, 0.52, 2.8], "900 K": [0.0039, 0.038, 0.37, 2.6]}, "third": {"300 K": [0.0034, 0.033, 0.3, 1.8], "600 K": [0.0025, 0.025, 0.24, 2.1], "900 K": [0.0023, 0.023, 0.23, 2.2]}}, "fermi_level_below_the_valence_band_top_eV": {"300 K": [-0.11, -0.05, 0.03, 0.17], "600 K": [-0.27, -0.15, -0.03, 0.15], "900 K": [-0.47, -0.29, -0.11, 0.11]}, "conductivity_mass_in_electron_masses": {"300 K": [0.97, 0.98, 1.0, 1.4], "600 K": [1.2, 1.2, 1.2, 1.6], "900 K": [1.5, 1.5, 1.6, 1.9]}, "seebeck_mass_in_electron_masses": {"300 K": [1.8, 1.8, 1.9, 1.6], "600 K": [1.8, 1.8, 1.8, 1.7], "900 K": [1.8, 1.8, 1.8, 1.8]}, "highest_power_factor_over_relaxation_time_1e10_W_per_m_K2_s": {"300 K": 10, "600 K": 20, "900 K": 29}, "doping_at_that_power_factor_per_cm3": {"300 K": 2e+20, "600 K": 3e+20, "900 K": 6e+20}, "seebeck_coefficient_at_that_power_factor_microvolt_per_K": {"300 K": 149, "600 K": 168, "900 K": 175}, "gap_of_these_bands_eV": 2.63}, "structure": {"cell": {"a": 7.207, "b": 6.938, "c": 8.212, "beta": 106.55}, "sites": [["Li", "2e", 0.2179, 0.25, 0.3054], ["Ba", "2e", 0.741, 0.25, 0.4355], ["Ba", "2e", 0.7604, 0.25, 0.9406], ["Al", "2e", 0.2203, 0.25, 0.8028], ["S", "2e", 0.3911, 0.25, 0.0807], ["S", "2e", 0.3998, 0.25, 0.6157], ["S", "4f", 0.0128, 0.0027, 0.7465]], "relaxed_in": "r²SCAN+rVV10", "starting_structure": "a calculated one from the Open Quantum Materials Database"}, "ground_state": {"method": "r²SCAN+rVV10", "program": "dft", "energy_above_hull_meV_per_atom": 0, "magnetic_order": "none"}, "notes_on_the_results": {"notes": ["The bands have a gap of 2.63 eV, against a gap of 2.64 eV without spin–orbit coupling.", "Within 0.3 eV of their top, the valence bands have maxima at Γ (one valley), at the zone-boundary point k = (0, 0, 0.5) (one valley, 0.18 eV lower) and at Γ (one valley, 0.21 eV lower). Here k is in the reciprocal axes of the conventional cell. Valleys with a barrier of under 15 meV between them count as one.", "The values without an axis are for grains of all orientations side by side. In so low a symmetry the axes are the conductivity's principal ones, which are found anew at each doping and temperature. It can conduct under 5% as well along the third as it does at best, so the coefficient there is of little use."]}, "run_times": {"this_property": ["r²SCAN single point (16 atoms, 24 k-points): 8 s on 4 vCPUs (AMD EPYC).", "r²SCAN single point (16 atoms, 96 k-points): 6 s on 16 vCPUs (AMD EPYC).", "r²SCAN single point with band energies, 2 runs (16 atoms, 24 k-points): 7 s (bands at 31 k-points) and 11 s (bands at 85 k-points) on 16 vCPUs (AMD EPYC).", "r²SCAN single point with band energies (16 atoms, 24 k-points, bands at 10 k-points): 12 s on 4 vCPUs (AMD EPYC).", "r²SCAN+SOC single point with band energies, 3 runs (16 atoms, 24 k-points): from 18 s (bands at 33 k-points) to 61 s (bands at 145 k-points) on 16 vCPUs (AMD EPYC), summing to 2.0 min.", "BoltzTraP2, band interpolation and Boltzmann transport (16 atoms, 13 bands, 403 irreducible k-points): 6 s on 4 vCPUs (AMD EPYC).", "BoltzTraP2, band interpolation and search for valleys (16 atoms, 13 bands, 403 irreducible k-points): 5 s on 4 vCPUs (AMD EPYC).", "Together these used 41 vCPU-minutes."]}}